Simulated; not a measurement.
{"formula": "Rh3Zn5", "space_group": "Cmmm", "property": "orbital make-up of the electronic states", "method": {"name": "r²SCAN, with Löwdin's projections of the states", "program": "our DFT code", "known_error": "In our tests on 61 crystals, our DFT code and VASP agreed within 0.05 eV on a centre and 1 point on a share nine times in ten, but another choice of orbitals often changes a share by 10 to 60% of itself, and typically moves a centre by 0.1 eV, or by 0.3 for an early metal's d and 0.7 for a metal's p."}, "notes": ["Our DFT code projects the states on free atoms' orbitals, made orthogonal by Löwdin's method, and our own script averages over energy, so counts and shares are approximate.", "A shell's centre is the mean energy of the middle 80% of its filled states, over all its element's atoms, and its marks are the means around their 10% and 90% points. Its count includes its share of the bonds, so a formally empty shell has one too.", "In our tests against measurement (in arXiv:1505.05245 and arXiv:2007.11150), r²SCAN put the d states of Zn and Cd 1.6 to 3.2 eV too high.", "Energies are from the Fermi level, and states are counted down to −12 eV, or −17 for Zn 3d. A shell may have gaps between its marks, so its centre is a mean and needn't be a level. Weight in a distant band can pull a mark far out, and the centre too.", "Densities of states are of both spins, and are converged to about 5%, except beside narrow peaks and in dips. Those at the Fermi level are averaged over about 0.1 eV, so beside a steep edge they take in its tail."], "caution": "Some of these results are doubtful; see the notes after them.", "structure": {"cell": {"a": 6.336, "b": 8.146, "c": 4.15}, "sites": [["Rh", "2a", 0, 0, 0], ["Rh", "4j", 0, 0.2715, 0.5], ["Zn", "2b", 0.5, 0, 0], ["Zn", "4e", 0.25, 0.25, 0], ["Zn", "4h", 0.2249, 0, 0.5]], "relaxed_in": "r²SCAN", "starting_structure": "a calculated one from the Alexandria database"}, "values": {"filled_shells": {"Rh 4d": {"electrons_per_atom": 8.8, "centre_eV": -2.41, "lower_mark_eV": -5.1, "upper_mark_eV": -1.1}, "Zn 3d": {"electrons_per_atom": 10.0, "centre_eV": -7.44, "lower_mark_eV": -8.1, "upper_mark_eV": -6.7}}, "states_at_the_fermi_level_per_eV_per_atom": 0.25, "mean_states_per_eV_per_atom_in_ranges_from_the_fermi_level": {"−1.5 to 0 eV": 0.72, "−0.3 to 0 eV": 0.19, "0 to 0.3 eV": 0.27, "0 to 1.5 eV": 0.34}, "shares_at_the_fermi_level_percent": {"Rh 4d": 57, "Zn 3d": 2, "the rest": 42}, "states_at_the_fermi_level_per_eV_per_atom_of_its_element": {"Rh 4d": 0.38, "Zn 3d": 0.007}}, "ground_state": {"method": "r²SCAN", "program": "our DFT code", "energy_above_hull_meV_per_atom": 3, "magnetic_order": "none"}, "notes_on_the_results": {"notes": ["Within 1.5 eV of the Fermi level the density of states, per eV and atom and averaged over about 0.1 eV, is highest (1.83) at −1.30 eV. It stays above half of that from −2.33 to −1.02 eV, which reaches beyond those 1.5 eV. Within 1.5 eV of the Fermi level it is lowest (0.19) at −0.20 eV.", "The rest of the states lies in shells that aren't named, such as most elements' outer s, or in no orbital, as between the atoms. At the Fermi level it is so large that the named shells are a poor description. Most metals' empty p shells aren't projected on, so their neighbours' counts and shares take in part of that weight."]}, "run_times": {"this_property": ["Our DFT code, r²SCAN single point with density of states (8 atoms, 441 k-points, 2,704-point k-mesh for the density of states): 19 s on 16 vCPUs (Intel Xeon)."]}}